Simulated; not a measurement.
{"formula": "Ag5Se2S", "space_group": "Imm2", "property": "Bader charges", "method": {"name": "r²SCAN, with Bader's analysis of the density", "program": "our DFT code", "known_error": "In our tests on over 100 crystals, our DFT code's and VASP's mean charges of an element differed by 0.01 e in the median, and by about 0.3 e at most, in perchlorates, where our DFT code's match a calculation with all the electrons."}, "notes": ["Sites are numbered by element in the order of the structure's list, and are given only where an element's atoms differ by 0.05 e or more.", "A Bader charge is not an oxidation state: in a salt it's usually smaller, and in an alloy it also counts how the atoms share the space.", "Our own script averages the atoms' charges, and gives any maximum of the density on a bond between two like atoms of a non-metal or metalloid to those atoms.", "Electrons between the atoms, as in an electride, count as an atom's unless the density has a maximum there."], "values": {"mean_charges_e": {"Ag": 0.35, "Se": -0.54, "S": -0.7}, "charges_of_unlike_sites_e": {"Ag1": 0.39, "Ag2": 0.34, "Ag3": 0.36}, "mean_basin_volumes_Å3": {"Ag": 20.2, "Se": 25.7, "S": 22.9}}, "structure": {"cell": {"a": 4.429, "b": 12.724, "c": 6.223}, "sites": [["Ag", "2a", 0, 0, 0], ["Ag", "4d", 0, 0.3316, 0.4221], ["Ag", "4d", 0, 0.3319, 0.9092], ["Se", "4d", 0, 0.1528, 0.6682], ["S", "2b", 0, 0.5, 0.6855]], "relaxed_in": "r²SCAN", "starting_structure": "a calculated one from the Alexandria database"}, "ground_state": {"method": "r²SCAN", "program": "our DFT code", "energy_above_hull_meV_per_atom": 58, "magnetic_order": "none"}, "run_times": {"this_property": ["Our DFT code, r²SCAN single point with Bader charges (8 atoms, 480 k-points): 35 s on 4 vCPUs (AMD EPYC)."]}}